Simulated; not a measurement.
{"formula": "SrPt2O4", "space_group": "I4_1/a", "property": "band gap", "method": {"name": "HSE06, without phonons or spin–orbit coupling, but for the values that name the coupling", "program": "dft", "known_error": "In our tests HSE06 closed several narrow gaps, of up to 0.3 eV, and an optical one of 0.75 eV. A zero can also be false where the real crystal has a lower symmetry."}, "notes": ["The calculation keeps the crystal's symmetry, so it could miss a gap that needs orbitals or charges to order, or atoms to pair."], "caution": "The crystal's structure or ground state is in some doubt; see the notes after the results.", "structure": {"origin_choice": 2, "cell": {"a": 5.99, "c": 10.421}, "sites": [["Sr", "4a", 0, 0.25, 0.125], ["Pt", "8d", 0, 0, 0.5], ["O", "16f", 0.1546, 0.0298, 0.3331]], "relaxed_in": "r²SCAN", "starting_structure": "a calculated one from the Alexandria database"}, "values": {"band_gap_eV": 0.0, "band_gap_with_spin_orbit_eV": 0.0}, "ground_state": {"method": "r²SCAN", "program": "dft", "energy_above_hull_meV_per_atom": 36, "band_gap_eV": 0.0, "band_gap_with_spin_orbit_eV": 0.0, "magnetic_order": "none"}, "notes_on_the_results": {"notes": ["When HSE06 is made self-consistent with spin–orbit coupling, there is still no gap.", "The remaining notes are on the crystal's structure and ground state.", "The crystal lies 36 meV per atom above another structure of this formula, one built by analogy with a form of PbPt₂O₄, in space group P-1."]}, "run_times": {"this_property": ["HSE06 single point with band energies (14 atoms, 75 k-points, bands at 13 k-points): 20 s on 16 vCPUs (AMD EPYC).", "HSE06 single point (14 atoms, 75 k-points): 20 s on 16 vCPUs (AMD EPYC).", "r²SCAN+SOC single point with band energies (14 atoms, 144 k-points, with a search for the band edges over many further k-points): 16 s on 16 vCPUs (AMD EPYC).", "HSE06+SOC single point with band energies (14 atoms, 75 k-points, bands at 3 k-points): 2.5 min on 32 vCPUs (AMD EPYC).", "Together these used 94 vCPU-minutes."]}}